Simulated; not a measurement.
{"formula": "CuScO2", "space_group": "P6_3/mmc", "property": "point defect", "of": {"defect": "Sc vacancy"}, "method": {"name": "HSE06 supercell at one k-point, with the atoms held where r²SCAN left them after a search in PBEsol, and corrected for its size", "program": "VASP 6.6.1, with our DFT code for the band gap and the permittivities, and pydefect 0.10.1 for the correction", "known_error": "This sort of defect wasn't checked systematically, but donors' levels deeper than 0.1 eV were 0.3 eV from measured ones on average, and anion vacancies' 0.5 eV; it binds localised holes less deeply than our study in r²SCAN, by up to 2 eV in the widest gaps."}, "notes": ["Charges from +1 to −3 were calculated, in a supercell of 72 atoms whose images lie 9.6 Å apart. There, at one mean-value k-point, away from Γ, VASP relaxed 19 defect structures with PBEsol, and then, with r²SCAN, the best at each charge that the defect held. A relaxation stops, often at its first step in the second functional, once it is predicted to gain under 4 meV more in the first or 8 meV in the second, and that gain is counted. One that runs out of steps may have up to 50 meV left. The size correction (after Kumagai and Oba) uses a static permittivity of 8.0 to 14.7 by axis.", "At a charge of −1 or above, the vacancy's holes can bond the anions around it in many ways. So further starting structures brought those anions together, or moved one towards the empty site. The most promising new structures, if any, were also relaxed in r²SCAN, and count where it finds them clearly lower. A still lower one isn't ruled out.", "The remaining notes are on the crystal's structure and ground state.", "r²SCAN binds monovalent Cu in oxides too weakly against divalent Cu and the metal, by about 0.1 eV for each Cu atom in our test against measurement. So it makes Cu₂O unstable against CuO and Cu, though the real one is stable.", "r²SCAN puts Cu's and Ag's filled d levels too high, so such a compound's gap is typically 0.8 to 1.5 eV too narrow, and can close."], "caution": "Some of these results are doubtful; see the notes after them.", "structure": {"cell": {"a": 3.216, "c": 11.351}, "sites": [["Cu", "2c", "1/3", "2/3", 0.25], ["Sc", "2a", 0, 0, 0], ["O", "4f", "1/3", "2/3", 0.0895]], "relaxed_in": "r²SCAN", "starting_structure": "a measured one from the Crystallography Open Database"}, "values": {"host_band_gap_eV": 3.67, "stable_charges": null, "transition_levels": [{"charges": "0/-1", "above_valence_band_eV": null, "below_conduction_band_eV": null}, {"charges": "-1/-2", "above_valence_band_eV": null, "below_conduction_band_eV": null}, {"charges": "-2/-3", "above_valence_band_eV": 0.83, "below_conduction_band_eV": 2.84}]}, "ground_state": {"method": "r²SCAN", "program": "our DFT code", "energy_above_hull_meV_per_atom": 12, "magnetic_order": "none"}, "notes_on_the_results": {"notes": ["VASP then ran HSE06 on two of the defect's structures and on the perfect cell, with the atoms held. Those are the states that were stable in r²SCAN or might become so, and the hybrid hasn't tested any other charge. The valence-band top is the perfect cell's highest level, moved by r²SCAN's step from its k-point to the true top, and the gap of 3.7 eV is HSE06's by our DFT code.", "As the Fermi level rises through the gap, the defect's charge seems to go from 0 to −1, then −2, then −3. (0/−1) isn't settled: at a charge of 0, a further hole may well be held like the one before it, but this method can't show by how much. (−1/−2) isn't settled: at a charge of −1, a further hole may well be held like the one before it, but this method can't show by how much. (−2/−3) lies 0.83 eV above the valence-band top and 2.84 eV below the conduction-band bottom. It isn't known whether the defect can turn positive.", "Counting from the valence-band top, the study from r²SCAN's energies, in the same gap, has (0/−1) not settled; (−1/−2) not settled; (−2/−3) at 1.03 eV. That study's energy at a charge of −2 isn't plain r²SCAN's, whose self-interaction tends to spread a carrier. The trapped hole's energy is taken from its orbital, as calculated in the same structure without that carrier. Not all of that study's levels are settled.", "At a charge of −3, its 6 nearest O (at first 2.12 Å away) move about 0.25 Å outwards. At a charge of −2, with one unpaired electron and 77% of the atoms' spin on one Cu and one O, its 6 nearest O (at first 2.12 Å away) move about 0.25 Å outwards.", "With self-interaction taken out, the study in r²SCAN traps a hole 1.03 eV from the valence-band top, at a charge of −2. Methods can differ by half an eV or more on such a carrier, even on one structure.", "The study in r²SCAN has these doubts, which the hybrid hasn't tested. With the Fermi level at the valence-band top, Cu on Sc's site and a distant vacancy of Cu together cost 2.7 eV less, so there this vacancy may turn into such a pair.", "HSE06 often makes so wide a gap too narrow, by a few tenths of an eV or, in the widest, by over 2 eV, so levels may lie further from one edge or both than is given, and one just inside the true gap may be missed."]}, "run_times": {"this_property": ["Our DFT code, r²SCAN single point (8 atoms, 98 k-points): 5 s on 4 vCPUs (AMD EPYC).", "Our DFT code, HSE06 single point with band energies (8 atoms, 98 k-points, bands at 4 k-points): 30 s on 16 vCPUs (AMD EPYC).", "Our DFT code, r²SCAN single point with band energies (8 atoms, 243 k-points, bands at 4 k-points): 5 s on 4 vCPUs (AMD EPYC).", "Our DFT code, r²SCAN DFPT Γ-point phonons, permittivity and Born charges with their ground state (8 atoms, 243 k-points, further k-points of its own for the field's response): 18 s on 16 vCPUs (AMD EPYC).", "pydefect, finite-size charge corrections, 26 runs: 2 to 7 s each on 4 vCPUs, summing to 76 s.", "Its runs, timed or not, include those on the perfect crystal, and the semilocal search for the defect's structures."]}}